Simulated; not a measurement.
{"formula": "BaFe2IrO6(O2)", "space_group": "C2/m", "property": "magnetic ground state among collinear orders", "method": {"name": "r²SCAN+U (U = 2.5 eV on Fe)", "program": "dft", "known_error": "On oxides and halides with a U in our tests, it told rightly whether a magnet has a net moment or is an antiferromagnet in 158 of 184, missed measured ordered moments by 0.3 μB on average, and gave an order to 10 of 11 that really have none. Its competing phases and elements may have used any of our builds. Put on one zero, their energies agreed within 0.13 meV per atom in nine of ten, but about one magnetic run in fifty ended in another state."}, "notes": ["The moments are spins alone, and a site's is that within a sphere whose radius is about 0.4 of its atom's shortest bond. That holds only a third to three quarters of a 4d or 5d ion's spin.", "A label such as O1 counts that element's sites, in the structure's order.", "The values with spin–orbit coupling rest on a further run, with no atom moved and the spins started along c. All the others leave it out.", "The ground state's two gaps alone don't show whether spin–orbit coupling has inverted the bands.", "The magnetic orders were compared without spin–orbit coupling, which is strong on Ir, and can change which is lowest."], "caution": "Some of these results are doubtful; see the notes after them.", "structure": {"cell": {"a": 6.614, "b": 6.36, "c": 7.417, "beta": 91.72}, "sites": [["Ba", "2a", 0, 0, 0], ["Fe", "4i", 0.4813, 0, 0.6893], ["Ir", "2c", 0, 0, 0.5], ["O", "4i", 0.2901, 0, 0.4925], ["O", "4i", 0.4043, 0, 0.9486], ["O", "8j", 0.0147, 0.203, 0.6918]], "relaxed_in": "r²SCAN+U (U = 2.5 eV on Fe)", "starting_structure": "a calculated one from the Alexandria database"}, "values": {"magnetic_order": "antiferromagnetic", "kind_of_order_is_decided_in_this_method": true, "net_moment_μB_per_formula_unit": 0.0, "site_moments_μB": {"Fe": [3.73, -3.73], "Ir": [0.92, -0.92], "O1": [0.09, -0.09], "O2": [0.06, -0.06], "O3": [0.07, -0.07]}, "with_spin_orbit": {"sizes_of_spin_moments_μB": {"Fe": 3.73, "Ir": 0.86}}, "without_it_on_the_same_k_points": {"sizes_of_spin_moments_μB": {"Fe": 3.73, "Ir": 0.91}}, "list_of_orders": [{"order": "the ground state's order (spins opposed in none of the Fe–Fe pairs at 2.83 Å, none at 4.58 Å and all at 4.62 Å)", "energy_meV_per_magnetic_atom": -14.8}, {"order": "parallel spins on Fe with Ir opposed", "energy_meV_per_magnetic_atom": 0}, {"order": "spins opposed in none of the Fe–Fe pairs at 2.83 Å, all at 4.58 Å and all at 4.62 Å", "energy_meV_per_magnetic_atom": 40}, {"order": "spins opposed in all of the Fe–Fe pairs at 2.83 Å, half at 4.58 Å and all at 4.62 Å", "energy_meV_per_magnetic_atom": 42}]}, "ground_state": {"method": "r²SCAN+U", "program": "dft", "energy_above_hull_meV_per_atom": 153}, "notes_on_the_results": {"notes": ["By their coarse meshes of k-points, the list's energies can be several meV off.", "In a separate calculation of its elastic constants at 0 K, a strain lowered the structure's energy, so it came out mechanically unstable. These values are for it undistorted.", "Spins are parallel out to 2.83 Å, and opposed in all of the Fe–Ir pairs at 3.44 Å and in all at 3.48 Å. The spins form alternating (001) layers, 1.4 to 4.6 Å apart. The pairs that O bridges at over 140° are Fe–O–Ir at 3.75 Å (141°), all opposed.", "This is the lowest state found from 15 collinear starts. The list's distances and energies, per Fe or Ir atom, are from rougher runs with fewer k-points, on the structure relaxed from parallel spins. With the two compared states relaxed and with the full k-points, this state lies 14.9 meV per Fe or Ir atom below the state whose large Fe spins are parallel. The list leaves out further states, from +51 up.", "The electrons with a U may settle in several states, and this is the lowest that a search found in this cell.", "The crystal comes out as a metal with its U, which suits insulators: a U favours moments, and an order of charges or orbitals that would open a gap can be missed."]}}